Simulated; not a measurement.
{"formula": "CsPbVSe4", "space_group": "P2_1/m", "property": "Bader charges", "method": {"name": "r²SCAN+rVV10, with Bader's analysis of the density", "program": "our DFT code", "known_error": "In our tests on over 100 crystals, our DFT code's and VASP's mean charges of an element differed by 0.01 e in the median, and by about 0.3 e at most, in perchlorates, where our DFT code's match a calculation with all the electrons."}, "notes": ["Sites are numbered by element in the order of the structure's list, and are given only where an element's atoms differ by 0.05 e or more.", "A Bader charge is not an oxidation state: in a salt it's usually smaller, and in an alloy it also counts how the atoms share the space.", "Our own script averages the atoms' charges, and gives any maximum of the density on a bond between two like atoms of a non-metal or metalloid to those atoms.", "The values leave out spin–orbit coupling."], "caution": "The crystal's structure or ground state is in some doubt; see the notes after the results.", "values": {"mean_charges_e": {"Cs": 0.81, "Pb": 1.04, "V": 1.43, "Se": -0.82}, "charges_of_unlike_sites_e": {"Se1": -0.87, "Se2": -0.78, "Se3": -0.81}, "mean_basin_volumes_Å3": {"Cs": 39.0, "Pb": 25.2, "V": 10.6, "Se": 37.1}}, "structure": {"cell": {"a": 6.889, "b": 7.161, "c": 9.549, "beta": 108.4}, "sites": [["Cs", "2e", 0.2249, 0.25, 0.4291], ["Pb", "2e", 0.2528, 0.25, 0.9448], ["V", "2e", 0.6925, 0.25, 0.8195], ["Se", "2e", 0.8868, 0.25, 0.6661], ["Se", "2e", 0.893, 0.25, 0.0576], ["Se", "4f", 0.4818, -0.0028, 0.783]], "relaxed_in": "r²SCAN+rVV10", "starting_structure": "a calculated one from the Alexandria database"}, "ground_state": {"method": "r²SCAN+rVV10", "program": "our DFT code", "energy_above_hull_meV_per_atom": 9, "magnetic_order": "none"}, "notes_on_the_results": {"notes": ["The remaining notes are on the crystal's structure and ground state.", "Spin–orbit coupling narrows the gap in r²SCAN+rVV10 little, if at all. In our tests on such compounds of Pb, Bi or Po, that gap was typically 20 to 30% narrower than HSE06's, which may itself be too wide."]}, "run_times": {"this_property": ["Our DFT code, r²SCAN+rVV10 single point with Bader charges (14 atoms, 90 k-points): 23 s on 16 vCPUs (Intel Xeon)."]}}